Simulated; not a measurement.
{"formula": "Li8N2Po", "space_group": "I4_1md", "property": "refractive index and optical absorption", "method": {"name": "r²SCAN with spin–orbit coupling, by independent particles, with the shift that would give HSE06's gap without the coupling, and without excitons, local fields or phonons", "program": "dft", "known_error": "In our tests it missed 15 measured gaps of compounds of Tl, Pb or Bi by 0.4 eV on average, mostly too low, and eight refractive indices were 4% too high."}, "notes": ["Each transition is smeared by 0.1 eV, which limits how well an onset is placed.", "The remaining notes are on the crystal's structure and ground state.", "Nearly all the compounds of Po from which the hull is built are copies of like elements' compounds, so a missing competing phase is likelier than usual.", "Without spin–orbit coupling, the gap in r²SCAN of a compound of Pb, Bi or Po can be far wider than the real one, as it is in PbTe and Bi₂Te₃.", "With spin–orbit coupling a gap in r²SCAN is usually too narrow, so it needn't be nearer the real one than the gap without."], "structure": {"cell": {"a": 7.234, "c": 10.31}, "sites": [["Li", "4a", 0, 0, 0], ["Li", "4a", 0, 0, 0.4163], ["Li", "8b", 0, 0.1543, 0.1812], ["Li", "16c", 0.1852, 0.25, 0.5439], ["N", "8b", 0, 0.2695, 0.3733], ["Po", "4a", 0, 0, 0.7278]], "relaxed_in": "r²SCAN", "starting_structure": "a guess, made by putting other elements into another crystal's structure, with its cell estimated from like compounds, by learned potentials and a fit to DFT's volumes"}, "values": {"refractive_index_at_long_wavelengths": 2.42, "electronic_permittivity": 5.86, "refractive_index_at_589_nm": 2.64, "refractive_index_at_589_nm_by_polarisation": {"across c": 2.65, "along c": 2.63}, "birefringence_at_long_wavelengths": 0.01, "birefringence_at_589_nm": 0.021, "abbe_number": null, "onset_of_direct_absorption_at_1_per_μm_eV": 2.59, "onset_above_band_gap_eV": 0.05, "onset_of_direct_absorption_at_10_per_μm_eV": 3.35, "direct_absorption_at_589_nm_per_μm": 0, "efficiency_of_an_ideal_solar_cell_0.5_μm_thick_by_direct_absorption_percent": 10.4}, "ground_state": {"method": "r²SCAN", "program": "dft", "energy_above_hull_meV_per_atom": 0, "magnetic_order": "none"}, "notes_on_the_results": {"notes": ["Every transition is moved up by 0.28 eV, which without the coupling would make the least direct gap 2.75 eV, as in HSE06. The coupling narrows r²SCAN's least direct gap by 0.21 eV, to 2.26 eV, which the shift makes 2.54 eV. It narrows r²SCAN's band gap by 0.21 eV, and the same change turns the 2.75 eV in HSE06 into 2.54 eV.", "Up to 10 eV, the mean ε₂, smoothed by 0.1 eV, has a peak of 12 at 4.4 eV.", "The mean index rises by 0.2472 from 656 to 486 nm, for an Abbe number of 6.7, which doesn't count, since the crystal absorbs at or near those wavelengths.", "Sunlight (AM1.5G) offers 5.7 mA/cm² above the band gap of 2.54 eV, of which a film 500 nm thick on a mirror, with no reflection at its front, absorbs 5.1. With only the radiative loss of a perfect absorber with that gap, a film's efficiency would be 10.4%.", "Without the coupling, by the same functional and shift, absorption would reach 1 per μm at 2.79 eV, which is 0.04 eV above its band gap of 2.75 eV; the index at 589 nm would be 2.61; the Abbe number would be 8.4; a film's efficiency would be 7.1%."]}, "run_times": {"this_property": ["r²SCAN single point (22 atoms, 75 k-points): 15 s on 4 vCPUs (Intel Xeon).", "HSE06 single point with band energies (22 atoms, 75 k-points, bands at 5 k-points): 2.4 min on 16 vCPUs (Intel Xeon).", "r²SCAN+SOC single point with band energies (22 atoms, 75 k-points, with a search for the band edges over many further k-points): 99 s on 16 vCPUs (Intel Xeon).", "r²SCAN+SOC single point with independent-particle optics (22 atoms, 75 k-points, 4,800-point k-mesh for the optics, 122 empty bands): 32 min on 32 vCPUs (Intel Xeon).", "r²SCAN single point with independent-particle optics (22 atoms, 75 k-points, 4,800-point k-mesh for the optics, 61 empty bands): 6.8 min on 16 vCPUs (Intel Xeon).", "r²SCAN single point with independent-particle optics (22 atoms, 75 k-points, 61 empty bands, k·p interpolation between the k-points): 6.7 min on 4 vCPUs (Intel Xeon).", "Together these used 21 vCPU-hours."]}}